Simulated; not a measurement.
{"formula": "In3Al2F9", "space_group": "R-3c", "property": "Bader charges", "method": {"name": "r²SCAN, with Bader's analysis of the density", "program": "our DFT code", "known_error": "In our tests on over 100 crystals, our DFT code's and VASP's mean charges of an element differed by 0.01 e in the median, and by about 0.3 e at most, in perchlorates, where our DFT code's match a calculation with all the electrons."}, "notes": ["A Bader charge is not an oxidation state: in a salt it's usually smaller, and in an alloy it also counts how the atoms share the space.", "Our own script averages the atoms' charges, and gives any maximum of the density on a bond between two like atoms of a non-metal or metalloid to those atoms.", "The remaining notes are on the crystal's structure and ground state.", "The gap of a halide in r²SCAN is typically 25 to 35% too narrow, by our tests."], "structure": {"cell": {"a": 10.413, "c": 14.195}, "sites": [["In", "18e", 0.3764, 0, 0.25], ["Al", "12c", 0, 0, 0.1564], ["F", "18e", 0.8693, 0, 0.25], ["F", "36f", 0.0105, 0.1516, 0.096]], "relaxed_in": "r²SCAN", "starting_structure": "a calculated one from the Alexandria database"}, "values": {"mean_charges_e": {"In": 0.95, "Al": 2.63, "F": -0.9}, "mean_basin_volumes_Å3": {"In": 27.9, "Al": 3.1, "F": 14.7}}, "ground_state": {"method": "r²SCAN", "program": "our DFT code", "energy_above_hull_meV_per_atom": 95, "magnetic_order": "none"}, "run_times": {"this_property": ["Our DFT code, r²SCAN single point with Bader charges (28 atoms, 108 k-points): 11 s on 16 vCPUs (AMD EPYC)."]}}